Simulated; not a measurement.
{"formula": "Na6MnO4", "space_group": "P6_3mc", "property": "phonon spectrum", "method": {"name": "harmonic phonons by finite displacements in r²SCAN+U", "program": "The DFT code for the forces and phonopy 4.13 for the interpolation, with our own scripts for the force constants and sums", "known_error": "In our tests of r²SCAN on magnetic insulators, mostly with a U, the highest optical frequency at Γ, without any longitudinal shift, was typically 1% from the measured one and at worst 35% (17 crystals), and the entropy, which lacks the spins' part, up to 22% too low (4)."}, "notes": ["The force constants are from frozen waves at 4 distinct wavevectors, on a superlattice that is at least 11 Å across.", "The LO–TO splitting is from Born charges and ε∞ found by perturbation theory with PBEsol+U, on the crystal as relaxed in PBEsol+U, with a U of 3.9 eV on Mn, so the longitudinal modes and the highest frequency are less sure than the rest.", "The optical frequencies at Γ are without the shift of the longitudinal modes.", "The sums over the modes are given whether or not the crystal survives to each temperature, and leave out anharmonicity, thermal expansion and the spins' part.", "An instability between the calculated wavevectors could be missed, as could a weak one to a uniform strain.", "The Debye temperature is that of a Debye spectrum with the same mean frequency, and can lie far from the usual one, which rests on the sound waves.", "The dispersion's lines are in the reciprocal axes of the conventional cell, and run from Γ up to the wave that doubles the primitive cell. A point with * is interpolated, which is least sure for the lowest branches, and can make a real mode imaginary. At ζ = 0 the longitudinal modes have their shift for that direction.", "The remaining notes are on the crystal's structure and ground state.", "In our tests on oxides of divalent Mn or Ni, the gap in r²SCAN with a U was mostly too narrow, by up to 1.8 eV.", "r²SCAN+U can choose the wrong magnetic order, or give one to a crystal that really has none."], "caution": "The crystal's structure or ground state is in some doubt; see the notes after the results.", "structure": {"cell": {"a": 7.636, "c": 5.867}, "sites": [["Na", "6c", 0.1401, 0.8599, 0], ["Na", "6c", 0.4616, 0.5384, 0.3316], ["Mn", "2b", "1/3", "2/3", 0.7262], ["O", "2b", "1/3", "2/3", 0.0697], ["O", "6c", 0.1869, 0.8131, 0.6088]], "relaxed_in": "r²SCAN+U (U = 1.7 eV on Mn)", "starting_structure": "a calculated one from the Materials Project"}, "values": {"has_imaginary_modes": false, "highest_frequency_cm-1": 550, "optical_frequencies_at_gamma_cm-1": [92, 92, 93, 105, 115, 115, 122, 122, 130, 134, 134, 143, 143, 146, 155, 155, 159, 173, 173, 173, 181, 181, 202, 202, 202, 228, 229, 232, 233, 233, 243, 243, 244, 244, 254, 254, 261, 261, 266, 269, 269, 277, 282, 282, 285, 286, 286, 286, 288, 308, 315, 322, 322, 364, 364, 418, 418, 442, 442, 472, 481, 516, 527], "highest_longitudinal_frequency_at_gamma_cm-1": 546, "frequencies_at_zone_boundary_cm-1": {"M": [53, 60, 68, 82, 94, 111, 112, 114, 114, 118, 125, 131, 132, 135, 144, 151, 151, 153, 159, 162, 171, 177, 182, 187, 197, 201, 205, 213, 213, 216, 217, 218, 227, 232, 246, 250, 256, 256, 257, 260, 260, 270, 278, 278, 281, 286, 286, 294, 295, 296, 296, 302, 303, 307, 311, 344, 363, 365, 419, 430, 441, 476, 481, 509, 521, 524], "A": [71, 71, 71, 71, 97, 97, 109, 109, 109, 109, 135, 135, 142, 142, 142, 142, 155, 155, 155, 155, 163, 163, 192, 192, 193, 193, 193, 193, 193, 193, 217, 217, 217, 217, 240, 240, 247, 247, 247, 247, 266, 266, 266, 266, 288, 288, 300, 300, 300, 300, 301, 301, 342, 342, 345, 345, 345, 345, 430, 430, 430, 430, 489, 489, 548, 548], "L": [77, 77, 91, 91, 101, 101, 109, 109, 117, 117, 118, 118, 136, 136, 144, 144, 152, 152, 160, 160, 176, 176, 183, 183, 197, 197, 197, 197, 208, 208, 215, 215, 227, 227, 238, 238, 250, 250, 252, 252, 263, 263, 264, 264, 280, 280, 282, 282, 300, 300, 303, 303, 323, 323, 345, 345, 357, 357, 431, 431, 460, 460, 478, 478, 544, 544]}, "dispersion_cm-1": {"(ζ, 0, 0)": {"ζ = 0": [0, 0, 0, 92, 92, 93, 105, 115, 115, 122, 127, 130, 134, 134, 143, 146, 149, 155, 155, 159, 173, 173, 173, 181, 181, 201, 202, 214, 228, 229, 232, 233, 233, 243, 244, 244, 244, 254, 260, 261, 266, 269, 269, 277, 282, 282, 285, 285, 286, 286, 288, 299, 308, 315, 322, 350, 364, 364, 418, 418, 442, 472, 481, 500, 516, 527], "ζ = 1/4*": [31, 37, 69, 82, 95, 100, 106, 115, 115, 117, 123, 126, 127, 137, 143, 145, 152, 156, 163, 166, 173, 178, 179, 184, 188, 196, 197, 211, 220, 223, 224, 233, 234, 237, 243, 244, 252, 254, 260, 263, 264, 267, 271, 274, 277, 285, 285, 290, 290, 293, 297, 300, 311, 312, 314, 342, 364, 367, 418, 424, 442, 475, 481, 504, 518, 526], "ζ = 1/2": [53, 60, 68, 82, 94, 111, 112, 114, 114, 118, 125, 131, 132, 135, 144, 151, 151, 153, 159, 162, 171, 177, 182, 187, 197, 201, 205, 213, 213, 216, 217, 218, 227, 232, 246, 250, 256, 256, 257, 260, 260, 270, 278, 278, 281, 286, 286, 294, 295, 296, 296, 302, 303, 307, 311, 344, 363, 365, 419, 430, 441, 476, 481, 509, 521, 524]}, "(ζ, ζ, 0)": {"ζ = 0": [0, 0, 0, 92, 92, 93, 105, 115, 115, 122, 127, 130, 134, 134, 143, 146, 149, 155, 155, 159, 173, 173, 173, 181, 181, 201, 202, 214, 228, 229, 232, 233, 233, 243, 244, 244, 244, 254, 260, 261, 266, 269, 269, 277, 282, 282, 285, 285, 286, 286, 288, 299, 308, 315, 322, 350, 364, 364, 418, 418, 442, 472, 481, 500, 516, 527], "ζ = 1/3*": [67, 67, 80, 81, 92, 92, 115, 115, 118, 118, 132, 133, 137, 137, 141, 144, 144, 156, 160, 165, 165, 183, 183, 184, 193, 200, 200, 208, 212, 212, 222, 222, 238, 247, 247, 251, 253, 253, 255, 262, 268, 272, 272, 273, 281, 281, 285, 285, 290, 299, 299, 299, 307, 313, 313, 346, 363, 363, 428, 431, 431, 478, 478, 511, 522, 522], "ζ = 1/2": [53, 60, 68, 82, 94, 111, 112, 114, 114, 118, 125, 131, 132, 135, 144, 151, 151, 153, 159, 162, 171, 177, 182, 187, 197, 201, 205, 213, 213, 216, 217, 218, 227, 232, 246, 250, 256, 256, 257, 260, 260, 270, 278, 278, 281, 286, 286, 294, 295, 296, 296, 302, 303, 307, 311, 344, 363, 365, 419, 430, 441, 476, 481, 509, 521, 524]}, "(0, 0, ζ)": {"ζ = 0": [0, 0, 0, 92, 92, 93, 105, 115, 115, 122, 122, 130, 134, 134, 143, 143, 146, 155, 155, 159, 173, 173, 173, 181, 181, 201, 201, 214, 229, 229, 232, 233, 233, 243, 243, 244, 244, 254, 254, 261, 261, 269, 269, 277, 282, 282, 282, 285, 286, 286, 288, 308, 315, 322, 322, 355, 364, 364, 418, 418, 442, 442, 472, 506, 527, 546], "ζ = 1/4*": [41, 41, 85, 94, 95, 95, 101, 106, 106, 115, 115, 130, 133, 133, 146, 146, 157, 159, 159, 162, 162, 162, 174, 186, 186, 200, 200, 206, 217, 218, 224, 224, 225, 230, 230, 237, 237, 254, 254, 261, 261, 267, 271, 271, 287, 288, 292, 292, 292, 298, 298, 298, 328, 328, 330, 352, 359, 359, 422, 422, 438, 438, 478, 499, 535, 549], "ζ = 1/2": [71, 71, 71, 71, 97, 97, 109, 109, 109, 109, 135, 135, 142, 142, 142, 142, 155, 155, 155, 155, 163, 163, 192, 192, 193, 193, 193, 193, 193, 193, 217, 217, 217, 217, 240, 240, 247, 247, 247, 247, 266, 266, 266, 266, 288, 288, 300, 300, 300, 300, 301, 301, 342, 342, 345, 345, 345, 345, 430, 430, 430, 430, 489, 489, 548, 548]}}, "density_of_states": {"bin_width_cm-1": 40, "percent_of_modes": [0, 3, 12, 13, 12, 13, 15, 13, 5, 2, 4, 4, 2, 3]}, "mean_frequency_cm-1": 241, "mean_frequency_by_element_cm-1": {"Na": 199, "Mn": 216, "O": 312}, "debye_temperature_of_the_mean_frequency_K": 463, "widest_gap_cm-1": 49, "branch_groups": [{"branches": 58, "range_cm-1": [0, 369], "kinetic_energy_percent": {"Na": 62, "O": 30}}, {"branches": 8, "range_cm-1": [418, 550], "kinetic_energy_percent": {"O": 85, "Mn": 11}}], "zero_point_energy_meV_per_atom": 44.9, "vibrational_free_energy_meV_per_atom": {"50 K": 45, "100 K": 43, "200 K": 30, "298 K": 8, "600 K": -101, "1000 K": -303}, "vibrational_entropy_J_per_K_mol_atoms": {"50 K": 1.6, "100 K": 6.8, "200 K": 17.5, "298 K": 25.8, "600 K": 42.0, "1000 K": 54.5}, "isochoric_heat_capacity_J_per_K_mol_atoms": {"50 K": 4.0, "100 K": 11.4, "200 K": 19.2, "298 K": 21.9, "600 K": 24.1, "1000 K": 24.6}, "isochoric_specific_heat_at_298_K_J_per_g_K": 0.94, "mean_on_site_force_constant_N_per_m": {"Na": 62, "Mn": 199, "O": 107}, "rms_displacement_along_one_axis_at_298_K_Å": {"Na": 0.125, "Mn": 0.09, "O": 0.111}, "rms_displacement_along_one_axis_at_0_K_Å": {"Na": 0.067, "Mn": 0.044, "O": 0.066}, "rms_displacement_by_axis_at_298_K_Å": {"Na": {"c": 0.123, "perpendicular to c": 0.126}, "Mn": {"c": 0.089, "perpendicular to c": 0.091}, "O": {"c": 0.103, "perpendicular to c": 0.114}}}, "ground_state": {"method": "r²SCAN+U", "program": "dft", "energy_above_hull_meV_per_atom": 14, "magnetic_order": "ferromagnetic", "kind_of_order_is_decided_in_this_method": false}, "notes_on_the_results": {"notes": ["The zone's boundary is listed only where a wave doubles the cell. The softest mode there has 50% of its kinetic energy on Na, 28% on Mn and 22% on O, and moves the atoms mostly perpendicular to c. Na moves furthest.", "The forces are those of its calculated ferromagnetic order at 0 K.", "The remaining notes are on the crystal's structure and ground state.", "The magnetic order is undecided, since the lowest states are too close to rank with confidence.", "The gap depends on the order: in r²SCAN+U and on the same k-points, another state, with opposed spins and no net moment, has a gap that is 0.14 eV wider."]}, "run_times": {"this_property": ["r²SCAN+U single point (22 atoms, 96 k-points, spin-polarised): 62 s on 4 vCPUs (AMD EPYC).", "r²SCAN+U single point, 63 runs (spin-polarised): from 32 s (22 atoms, 96 k-points) to 3.3 min (44 atoms, 48 k-points) on 16 vCPUs (Intel Xeon), summing to 1.8 h.", "PBEsol+U single point, 2 runs (22 atoms, spin-polarised): 16 s (36 k-points) and 28 s (175 k-points) on 4 vCPUs (AMD EPYC).", "PBEsol+U single point (22 atoms, 288 k-points, spin-polarised): 14 s on 16 vCPUs (AMD EPYC).", "PBEsol+U relaxation (22 atoms, 80 k-points, spin-polarised, 5 steps): 12 s on 16 vCPUs (AMD EPYC).", "PBEsol+U single point with band energies, 3 runs (22 atoms, 175 k-points, spin-polarised): from 11 s (bands at 14 k-points) to 19 s (bands at 64 k-points) on 16 vCPUs, summing to 43 s.", "PBEsol+U DFPT permittivity and Born charges with their ground state (22 atoms, 96 k-points, 175-point k-mesh for the density and further k-points of its own for the field's response, spin-polarised): 3.5 min on 16 vCPUs (Intel Xeon).", "phonopy, phonon spectrum and thermal properties from given force constants (22 atoms): 6 s on 4 vCPUs (Intel Xeon).", "phonopy, phonon density of states from given force constants (22 atoms): 2 s on 4 vCPUs (Intel Xeon).", "phonopy, phonon dispersion from given force constants (22 atoms): 3 s on 4 vCPUs (Intel Xeon).", "Together these used 30 vCPU-hours."]}}